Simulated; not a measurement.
{"material": "amorphous HfAl₂O₅", "defect": "Sn in place of Hf", "method": "These results are calculated by density functional theory, in the hybrid HSE06 unless a key names another functional. The film is modelled by 6 periodic cells, with no surface, which were chosen from 8 for a low energy and a wide gap. First the learned potential PET-MAD-S 1.6 quenched them from the melt at about 70 K/ps, with springs to keep hot anions from pairing. r²SCAN then aged each by keeping whichever of over 100 local disturbances lowered it, and r²SCAN+rVV10 relaxed it to zero stress. Plain r²SCAN then relaxed its atoms once more. Each site is a random Hf atom of a cell. The film only relaxes about the defect, and isn't melted or annealed with it, so an impurity that was there during growth may be bonded otherwise. Our plane-wave PAW DFT code relaxed each charge at fixed volume and spin, first in r²SCAN (500 eV) from distorted starts and from the neighbouring charges' structures, and then in HSE06 (450 eV) from the best of those, at the k-point (¼, ¼, ¼), with Γ too for the band edges. Spin–orbit coupling and zero-point motion are left out. Charged cells have Kumagai and Oba's correction, and vertical levels that of Gake et al., both in our own code, with the film's dielectric constants from perturbation theory in r²SCAN, at Γ in one to three of its cells.", "known_error": "In our tests, mostly on vacancies, H and main-group guests in oxides and nitrides, a site's thermodynamic level in HSE06 moved by 0.05 eV in VASP at the same structures (root mean square), by 0.2 in a cell four times as large, and by 0.2 with 60% more starts, which moved a mean of six sites by 0.1. Most hardly moved, and a few by 1 eV or more. Those starts moved HSE06's vertical levels by 0.4 eV, and formation energies in both HSE06 and r²SCAN by 0.2, apart from two sites in Si₃N₄. Where we compared them, HSE06's gaps of such cells lay from about 1.5 eV under measured ones (SiO₂ and AlN) to about 1 over (Nb₂O₅), so whether a level near an edge is in a real film's gap isn't settled.", "check_against_measurements": "In HSE06, eleven vertical levels in amorphous oxides were 0.9 eV from measured absorption, photoemission and detrapping energies (root mean square), which misses our bar of 0.6, though an absorption also has the attraction that these leave out. The error in a change was 1.2 eV, against 2.1 for predicting none. HSE06's thermodynamic levels in two silicate glasses failed against redox potentials in melts: under 80% of pairs were in order, and changes were worse than predicting none. A melt compensates each charge and these cells don't, and the errors follow the defect's charge, by about 1 eV for each unit.", "definitions": "A level is the Fermi level at which two relaxed charges are equal in energy, whatever barrier lies between them. A vertical level keeps the atoms of its first charge, and has no attraction between electron and hole. Each method's edges are its own highest filled and lowest empty levels of the same cell with nothing added. They can be tail states, and they and the film's own traps can lie on the miscoordinated atoms that a fast quench leaves. U is the level at which a charge gains an electron less that at which it loses one. It is given only at sites where every carrier is on or beside the defect, and the spin on the Sn changes in both steps with no bond between anions made or broken, so its mean needn't be the difference of the mean levels. A carrier counts as spread if under about half of it lies in a sphere of 15 atoms' volume. So small a cell can't hold a shallow, hydrogen-like state. A state with no unpaired electron is spin-restricted. Each method has its own state of each charge, which is the lowest that it found, except that one with a spread carrier has to be 0.7 eV lower to count, and one with a carrier trapped elsewhere 0.5 eV. Charges that weren't tried can be lower, as the film itself can trap further carriers. A bond is any contact within 0.45 Å of the covalent radii's sum that no third atom bridges at over 80°. Formation energies have the Fermi level at the method's own valence edge, and exchange atoms with grey Sn and hcp Hf. They leave out what the glass itself gained, where undoing the defect shows a gain. If the Sn held all the change, its formal valence would be the charge plus 4. An atom's spin or share is that in its Voronoi cell.", "charges_tried": ["+1", "0", "−1", "−2"], "site": "5 of 6", "place_angstrom": [6.51, 9.34, 7.4], "bonds_of_the_Hf_that_was_there_in_r2scan": "O at 1.97, O at 2.07, O at 2.10, O at 2.12, O at 2.14, O at 2.43 Å", "the_host_cells_atoms_by_number_of_bonds_in_r2scan": {"Al": {"4": 15, "5": 12, "6": 1}, "Hf": {"5": 1, "6": 10, "7": 3}, "O": {"2": 6, "3": 56, "4": 8}}, "structure_before_relaxing_made_from_the_r2scan_host": {"lattice_angstrom": [[10.618, 0.159, -0.004], [0.159, 11.308, 0.23], [-0.005, 0.229, 10.898]], "positions_angstrom": {"Al1": [0.99, 9.96, 5.15], "Al2": [2.52, 11.26, 3.13], "Al3": [4.6, 9.72, 4.42], "Al4": [9.24, 10.96, 9.61], "Al5": [4.25, 2.27, 3.97], "Al6": [3.45, 5.4, 7.94], "Al7": [0.37, 10.29, 1.71], "Al8": [7.95, 9.86, 1.03], "Al9": [1.33, 5.86, 6.26], "Al10": [2.02, 4.98, 10.68], "Al11": [8.77, 0.58, 6.3], "Al12": [4.76, 6.37, 10.6], "Al13": [8.96, 1.45, 0.62], "Al14": [5.3, 5.09, 2.77], "Al15": [1.32, 0.73, 10.4], "Al16": [6.18, 1.04, 2.01], "Al17": [0.28, 8.64, 10.12], "Al18": [4.34, 3.21, 1.13], "Al19": [1.11, 1.17, 5.49], "Al20": [1.08, 3.37, 8.15], "Al21": [9.32, 8.65, 3.55], "Al22": [3.36, 9.65, 9.55], "Al23": [10.14, 5.83, 8.77], "Al24": [3.46, 7.29, 4.1], "Al25": [6.49, 0.38, 4.96], "Al26": [2.28, 7.64, 0.85], "Al27": [2.99, 8.5, 6.92], "Al28": [2.62, 1.19, 8.22], "Hf29": [7.99, 7.47, 10.2], "Hf30": [9.93, 8.75, 7.07], "Hf31": [6.82, 5.94, 7.63], "Hf32": [9.13, 1.92, 3.62], "Hf33": [1.32, 2.82, 2.35], "Hf34": [6.52, 7.05, 4.59], "Hf35": [5.72, 0.67, 9.84], "Hf36": [5.57, 2.73, 7.17], "Hf37": [8.48, 2.88, 8.6], "Hf38": [5.12, 9.12, 1.51], "Hf39": [1.18, 5.87, 3.1], "Hf40": [9.1, 4.32, 5.71], "Hf41": [8.8, 5.41, 2.33], "O42": [9.84, 7.03, 2.91], "O43": [-0.4, 8.75, 5.03], "O44": [10.76, 5.18, 5.09], "O45": [4.16, 9.29, 8.01], "O46": [4.97, 4.94, 0.99], "O47": [6.89, 5.74, 3.03], "O48": [3.45, 5.52, 9.72], "O49": [10.42, 11.64, 10.9], "O50": [6.49, 10.65, 1.79], "O51": [8.18, 5.79, 0.59], "O52": [8.33, 10.14, 6.82], "O53": [2.52, 7.51, 2.63], "O54": [5.89, 7.5, 6.52], "O55": [1.64, 2.17, 9.41], "O56": [6.76, 1.24, 6.45], "O57": [10.59, 6.75, 7.27], "O58": [5.05, 4.78, 7.62], "O59": [10.23, 1.65, 1.87], "O60": [4.64, 5.96, 4.13], "O61": [2.31, 4.28, 3.22], "O62": [3.49, 8.68, 5.24], "O63": [6.07, 6.77, 9.51], "O64": [2.81, 6.82, 7.22], "O65": [4.97, 3.37, 2.82], "O66": [10.62, 11.42, 5.97], "O67": [7.7, 8.43, 4.06], "O68": [5.77, 10.23, 5.6], "O69": [8.99, 0.97, 8.14], "O70": [7.84, 5.96, 5.76], "O71": [7.95, 7.96, 8.06], "O72": [8.13, 0.37, 4.42], "O73": [9.1, 2.97, 10.39], "O74": [4.14, 7.57, 0.55], "O75": [10.39, 9.83, 8.73], "O76": [0.83, 8.78, 0.91], "O77": [2.26, -0.05, 4.84], "O78": [2.14, 8.4, 9.92], "O79": [8.38, 5.52, 8.87], "O80": [8.55, 3.84, 3.77], "O81": [9.14, 2.3, 5.74], "O82": [1.06, 10.2, 3.36], "O83": [5.16, 8.28, 3.45], "O84": [6.88, 8.38, 0.8], "O85": [0.81, 4.68, 9.48], "O86": [9.29, 9.92, 2.24], "O87": [1.63, 1.9, 6.98], "O88": [1.64, 6.0, 0.91], "O89": [4.33, 1.43, 8.38], "O90": [7.76, 1.75, 1.97], "O91": [5.18, 1.71, 0.68], "O92": [10.57, 4.48, 2.12], "O93": [4.48, 10.43, 10.74], "O94": [1.75, 0.12, 1.15], "O95": [4.0, 10.35, 2.89], "O96": [7.82, 0.41, 10.65], "O97": [10.08, 7.26, 9.83], "O98": [0.55, 2.11, 4.11], "O99": [2.31, 11.07, 9.36], "O100": [10.04, 3.94, 7.63], "O101": [2.12, 4.47, 7.22], "O102": [8.93, 9.39, 10.57], "O103": [7.35, 3.9, 7.08], "O104": [2.63, 3.32, 0.68], "O105": [5.53, 1.03, 3.66], "O106": [4.38, 2.61, 5.63], "O107": [2.01, 6.57, 4.81], "O108": [2.95, 1.66, 2.95], "O109": [6.58, 10.49, 9.0], "O110": [6.56, 2.34, 9.05], "O111": [1.36, 9.09, 6.71], "Sn112": [6.51, 9.34, 7.4]}}, "gap_in_hse06_ev": 5.74, "gap_in_r2scan_ev": 4.64, "levels": [{"charges": "+1/0", "above_valence_edge_in_hse06_ev": 0.58, "below_conduction_edge_in_hse06_ev": 5.16, "above_valence_edge_in_r2scan_ev": -0.13, "notes_on_hse06": ["Here the spin changes on the atoms beside the Sn, and hardly on the Sn itself."]}, {"charges": "0/−1", "above_valence_edge_in_hse06_ev": 4.18, "below_conduction_edge_in_hse06_ev": 1.56, "above_valence_edge_in_r2scan_ev": 3.33}, {"charges": "−1/−2", "above_valence_edge_in_hse06_ev": 3.78, "below_conduction_edge_in_hse06_ev": 1.96, "above_valence_edge_in_r2scan_ev": 3.04}, {"charges": "0/−2", "above_valence_edge_in_hse06_ev": 3.98, "below_conduction_edge_in_hse06_ev": 1.76, "above_valence_edge_in_r2scan_ev": 3.19}], "vertical_levels": [{"from_charge": "+1", "to_charge": "0", "above_valence_edge_in_hse06_ev": 2.24, "below_conduction_edge_in_hse06_ev": 3.5}, {"from_charge": "0", "to_charge": "−1", "above_valence_edge_in_hse06_ev": 5.78, "below_conduction_edge_in_hse06_ev": -0.04, "notes_on_hse06": ["Here it lies within the conduction band."]}, {"from_charge": "−1", "to_charge": "0", "above_valence_edge_in_hse06_ev": 2.53, "below_conduction_edge_in_hse06_ev": 3.21}, {"from_charge": "−1", "to_charge": "−2", "above_valence_edge_in_hse06_ev": 5.16, "below_conduction_edge_in_hse06_ev": 0.58}, {"from_charge": "−2", "to_charge": "−1", "above_valence_edge_in_hse06_ev": 2.4, "below_conduction_edge_in_hse06_ev": 3.34}], "u_by_charge_in_hse06_ev": {"−1": -0.4}, "states_in_hse06": [{"charge": "+1", "unpaired_electrons": 1, "carriers": "on or beside the defect", "lowest_of_the_charges_tried_at_fermi_levels": "below 0.58 eV", "formation_energy_in_r2scan_ev": 6.25, "correction_included_in_hse06_ev": 0.03, "bonds_of_the_added_Sn": "O at 1.96, O at 2.02, O at 2.09, O at 2.12, O at 2.17, O at 2.42 Å", "atoms_with_most_spin": [{"atom": "O52", "spin": 0.84, "from_the_added_atom_angstrom": 2.4, "bonds": "Al at 1.93, Hf at 2.25, Sn at 2.42 Å"}], "other_minima": [{"uncorrected_energy_over_this_in_hse06_ev": -0.24, "unpaired_electrons": 1, "carriers": "some trapped elsewhere in the film"}, {"uncorrected_energy_over_this_in_hse06_ev": 0.35, "unpaired_electrons": 1}, {"uncorrected_energy_over_this_in_hse06_ev": 0.58, "unpaired_electrons": 1}], "unpaired_electrons_tried_in_either_method": [1], "starts": {"HSE06": 4, "r²SCAN": 8}, "largest_force_ev_per_angstrom": 0.036, "relaxed_positions_of_atoms_that_moved_over_0.15_angstrom": {"O109": [6.64, 10.55, 8.83], "Sn112": [6.23, 9.24, 7.43]}}, {"charge": "0", "unpaired_electrons": 0, "lowest_of_the_charges_tried_at_fermi_levels": "above 0.58 eV and below 3.98 eV", "formation_energy_in_r2scan_ev": 6.12, "bonds_of_the_added_Sn": "O at 1.96, O at 2.04, O at 2.09, O at 2.10, O at 2.12, O at 2.45 Å", "unpaired_electrons_tried_in_either_method": [0], "starts": {"HSE06": 1, "r²SCAN": 8}, "largest_force_ev_per_angstrom": 0.016}, {"charge": "−1", "unpaired_electrons": 1, "carriers": "on or beside the defect", "formation_energy_in_r2scan_ev": 9.46, "correction_included_in_hse06_ev": 0.22, "bonds_of_the_added_Sn": "O at 2.12, O at 2.16, O at 2.21, O at 2.24, O at 2.25 Å", "atoms_with_most_spin": [{"atom": "Sn112", "spin": 0.42}, {"atom": "O109", "spin": 0.13, "from_the_added_atom_angstrom": 2.2, "bonds": "Al at 1.99, Hf at 2.00, Sn at 2.16 Å"}], "unpaired_electrons_tried_in_either_method": [1], "starts": {"HSE06": 1, "r²SCAN": 11}, "largest_force_ev_per_angstrom": 0.015, "relaxed_positions_of_atoms_that_moved_over_0.15_angstrom": {"Al4": [8.94, 10.93, 9.52], "O45": [3.97, 9.35, 8.03], "O109": [7.02, 10.66, 9.09]}}, {"charge": "−2", "unpaired_electrons": 0, "carriers": "on or beside the defect", "lowest_of_the_charges_tried_at_fermi_levels": "above 3.98 eV", "formation_energy_in_r2scan_ev": 12.49, "correction_included_in_hse06_ev": 0.72, "bonds_of_the_added_Sn": "O at 2.24, O at 2.25, O at 2.34, O at 2.43 Å", "unpaired_electrons_tried_in_either_method": [0, 2], "starts": {"HSE06": 1, "r²SCAN": 19}, "largest_force_ev_per_angstrom": 0.03, "relaxed_positions_of_atoms_that_moved_over_0.15_angstrom": {"Al4": [8.97, 10.97, 9.53], "Al17": [0.18, 8.72, 10.19], "Hf37": [8.5, 3.04, 8.69], "O45": [3.81, 9.43, 7.99], "O54": [5.79, 7.18, 6.43], "O68": [5.73, 10.26, 5.43], "O71": [8.12, 7.77, 8.06], "O79": [8.46, 5.34, 8.87], "O96": [7.82, 0.49, 10.85], "O109": [7.1, 10.77, 9.16], "Sn112": [6.42, 9.42, 7.5]}}]}